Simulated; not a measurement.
{"property": "formation energy and charge levels of a defect in a 2D semiconductor or insulator", "host": "monolayer SnO (litharge type)", "formula": "SnO", "defect": "an adatom of Ti", "symbol": "Ti_ad", "series": ["Adatoms on monolayer SnO, with what is put in changing", "Monolayers with Ti as an adatom, with the host changing"], "method": "Plane-wave PAW DFT in our DFT code, on a free-standing monolayer that repeats only in its plane, with no symmetry and no vibrations. r²SCAN+rVV10 made 103 rough relaxations in a cell of 64 sites at one k-point, from different sites, remade bonds, random moves and net spins, and from the lowest neutral shapes among 120 relaxations in the learned potential PET-MAD and in another. r²SCAN+rVV10 relaxed the lowest few at each charge in the main cell of 100 sites at Γ, and HSE06, which has no dispersion here, relaxed the lowest few of those, and each charge's shape at the next. r²SCAN+rVV10 also tried HSE06's lowest. rev-vdW-DF2 relaxed only r²SCAN+rVV10's lowest, or failing that HSE06's. Each of these three functionals has its own lattice, which is held. Forces were brought under 0.025 eV/Å. The charges from −2 to +2 were tried. The screened hybrid is a single point on HSE06's structure. It is r²SCAN with a share of exact exchange that follows the sheet's calculated screening, from 21% at short range to 100% at long range. Spin–orbit coupling is only in the values that name it, which are single points with any moment along the normal. Each listed charge's lowest state in the main cell was tested by our DFT code's search for lower electronic states. A charged cell is corrected to a lone defect by our own form of the dielectric-slab correction (after Komsa and others, Phys. Rev. X 4, 031044), with r²SCAN+rVV10's static polarisabilities and the far atoms' potentials.", "lab_check_and_known_error": "This kind missed its lab check for levels, sites and ionisation energies, and passed it for the type of doping. The levels were measured by tunnelling in Mo and W dichalcogenides on substrates, while these sheets are free, and are themselves uncertain by 0.1 to 0.35 eV. With spin–orbit shifts added, HSE06's one-electron levels missed 21 measured depths by 0.30 eV on average (14% of the gap, against a mark of 10%), mostly by being shallower, and ordered 87% of clearly different pairs rightly. Its charge transition levels missed 12 by 0.29 eV (15%), the screened hybrid's by 0.27 (14%), and both ordered only 55% rightly. HSE06 had the measured type of doping in 24 of 26 cases, and the site, shape or spin in 10 of 14, some of them measured on thicker crystals, and two hosts' ionisation energies missed by 3% on average. Before doubtful measurements were set aside those were 25 of 29, 10 of 15 and, for three hosts, 6%. No formation energy was checked against a measurement. In r²SCAN+rVV10, and mostly in Mo and W dichalcogenides, a cell about twice as large moved formation energies and levels by 0.02 eV on average (under 1% of the mean energy or gap), though a shallow carrier's can move by 0.2. In that functional VASP repeated 49 formation energies to 0.02 eV on average (0.7% of their mean size), and 99 levels to under 0.01 eV (0.3% of the gap). In 59 cases from across this kind, a search with three times the starts found an HSE06 state that was over 0.1 eV lower (4% of a typical gap) at 10 of 195 charges, by up to 0.85 eV, though at none in a Mo or W dichalcogenide.", "definitions": "A defect counts as named while its guests stay near their sites and no other atom leaves its own by most of a bond. Other defects of the same atoms, such as swaps, weren't searched in full. Charge transition levels are thermodynamic, between the lowest shapes and spins found at each charge, and include the weakly screened energy of charging a sheet in vacuum. Of the band gaps, only the screened hybrid's and G₀W₀'s have that energy too, so a level just beyond another method's edge (a negative depth) can be inside a free sheet's gap. The screened hybrid's depths can be a few tenths of an eV too large, as its gap is mostly wider than G₀W₀'s and lacks spin–orbit coupling. A substrate or a dielectric would narrow the gap, and make donors and acceptors shallower. A carrier spreads over the cell if its mean weight on the outer half of the atoms is over 60% of that on all. A charge that is only such a carrier isn't counted, and a method that doesn't hold a charge has no value for its levels. A defect that is positive at mid-gap acts as a donor, and one that is negative as an acceptor, while a neutral one may still be a deep trap. There two charges are given where a level lies within 0.1 eV, and a neutral defect's spread carrier counts as given up. The screening length is 2π times the in-plane polarisability. One-electron levels are Kohn–Sham eigenvalues above that method's valence band, aligned by the far atoms with no charge correction. They're among the ten bands on either side of the last filled one, less those that spread over the cell. Without spin or spin–orbit coupling each holds two electrons. HSE06's solid reservoirs have r²SCAN+rVV10's cells, which are scaled to its own minimum unless they hold layers, chains or molecules. In a limit that is rich in one of the host's elements, the monolayer sets the other's, and no further compound is considered. A method in which the monolayer is unstable against its elements has no such limits. Heights count from the bent sheet, and nearest atoms are in Å from the defect's middle, with z along the normal. Moments are Hirshfeld's. A small v is a vacancy.", "notes": ["The defects' structures include a slight distortion of the whole sheet.", "In HSE06 and r²SCAN+rVV10 neutral Ti_ad is metastable, since the same atoms are lower as another defect, which is described at the end. No barrier between them was calculated, and no other neutral value is of that form.", "Ti_ad(+2) bends or strains the whole cell, so its energy depends on the cell's size.", "Ti_ad(-2) fits the model of its charge poorly, so its correction is less sure.", "At the charge +2 the atoms ended as another defect than HSE06's, or didn't settle, in rev-vdW-DF2, so those values are left out.", "At the charge 0 the atoms ended as another defect than HSE06's, or didn't settle, in rev-vdW-DF2, so those values are left out.", "The charge +3 wasn't tried, and may be stable too.", "In the screened hybrid the charge -1 isn't listed as stable, since it's the lowest only at Fermi levels where the perfect sheet itself traps carriers, or within 0.05 eV of those.", "In the screened hybrid the charge -2 isn't listed as stable, since it's the lowest only at Fermi levels where the perfect sheet itself traps carriers, or within 0.05 eV of those."], "host_values": {"lattice_constants_Å": {"HSE06": [3.778], "r²SCAN+rVV10": [3.755], "rev-vdW-DF2": [3.815]}, "bonds_in_HSE06_Å": {"Sn–O": [2.22]}, "band_gap_eV": {"HSE06": 3.99, "screened hybrid": 5.62, "r²SCAN+rVV10": 3.42, "rev-vdW-DF2": 3.05, "r²SCAN+rVV10 with spin–orbit coupling": 3.41, "G₀W₀ from r²SCAN, on HSE06's structure": 5.5}, "valence_band_from_the_vacuum_eV": {"HSE06": -6.1, "screened hybrid": -7.05, "r²SCAN+rVV10": -5.85, "rev-vdW-DF2": -5.58, "r²SCAN+rVV10 with spin–orbit coupling": -5.86}, "static_screening_length_in_r²SCAN+rVV10_Å": 35.6, "carriers_trapped_by_the_perfect_sheet": {"about": "In the same cells and methods, the sheet with no defect was searched for a pair of holes or of electrons that traps itself, from joined atoms and broken bonds, and in HSE06 for a single carrier, from a few distortions. A positive depth means that they are lower trapped than in the band, and a negative one that the state is metastable. No barrier to trapping was calculated, and none of this was checked against a measurement.", "states": [{"carriers": "an electron", "structure_in_HSE06": "Of the host's atoms, these have drawn apart: O–Sn from 2.22 to 3.40 Å (×2). The sheet bends by 0.2 Å across the cell. The largest moment is 0.62 μB, on Sn.", "transition": "(0/-1)", "below_the_conduction_band_eV": {"HSE06": 0.28, "screened hybrid": 0.99}}, {"carriers": "two electrons", "structure_in_HSE06": "Of the host's atoms, these have drawn together: Sn–Sn from 3.78 to 2.96 Å. Of the host's atoms, these have drawn apart: O–Sn from 2.22 to 3.37 Å (×2) and O–Sn from 2.22 to 3.41 Å (×2). The sheet bends by 0.2 Å across the cell.", "transition": "(0/-2)", "below_the_conduction_band_eV": {"HSE06": 0.14, "screened hybrid": 0.84, "r²SCAN+rVV10": -0.21}}, {"carriers": "a hole", "structure_in_HSE06": "No bond is made or broken. The largest moment is 0.52 μB, on Sn.", "transition": "(+1/0)", "above_the_valence_band_eV": {"HSE06": 0.01, "screened hybrid": 0.78}}, {"carriers": "two holes", "structure_in_HSE06": "One O lies 0.25 Å from the sheet's middle plane, with 1 O at 1.45 Å and 2 Sn at 2.18 and 2.20 Å. A site of O is empty, and around it Sn–Sn is 3.74, 3.85, 3.89, 4.02, 4.16 and 4.33 Å, against 3.54 and 3.78 Å in the perfect sheet. Of the host's atoms, these have drawn apart: O–Sn from 2.22 to 2.68 Å and O–Sn from 2.22 to 2.90 Å. The sheet bends by 0.3 Å across the cell.", "transition": "(+2/0)", "above_the_valence_band_eV": {"HSE06": -1.02, "screened hybrid": -0.39, "r²SCAN+rVV10": -1.55}}]}, "formation_energy_eV_per_formula_unit": {"HSE06": -2.35, "r²SCAN+rVV10": -2.63, "rev-vdW-DF2": -2.62}}, "formation_energy_when_neutral_eV": {"caution": "Some of these results are doubtful; see the notes after them.", "from hcp Ti": {"HSE06": 1.54, "r²SCAN+rVV10": 2.0}, "notes_on_the_results": {"caution": ["In HSE06 the neutral adatom has moved one of the sheet's atoms 1.7 Å off its site, so this isn't a plain adatom's value. At the charge 0 the same atoms were 3.0 eV lower as another defect, in HSE06, which isn't counted."]}}, "energy_released_as_the_free_neutral_atom_joins_the_sheet_eV": {"HSE06": 2.55, "r²SCAN+rVV10": 2.88}, "agreement_of_the_methods": "HSE06 and r²SCAN+rVV10 agree on the sign of the formation energy from the elements, and span 0.46 eV, or 23% of the largest. HSE06, screened hybrid and r²SCAN+rVV10 agree on its charge at mid-gap. From the vacuum, the 3 functionals' (+2/+1) levels span 0.11 eV, or 3% of HSE06's gap. From the vacuum, the 3 functionals' (+1/0) levels span 0.16 eV, or 4% of HSE06's gap. From the vacuum, the 3 functionals' (0/-1) levels span 0.24 eV, or 6% of HSE06's gap. From the vacuum, the 4 functionals' (-1/-2) levels span 0.12 eV, or 3% of HSE06's gap. From the vacuum, the 3 functionals' (0/-2) levels span 0.18 eV, or 5% of HSE06's gap.", "states": [{"charge": 2, "method": "HSE06", "net_spin_μB": 2, "structure": "One O lies 0.59 Å along the normal and 0.78 Å sideways from a site of O, with 1 Ti at 2.06 Å and 3 Sn at 2.16, 2.23 and 2.45 Å. From it, that site's other neighbours are 1 Sn at 3.37 Å. One Sn lies 0.72 Å outwards and 1.18 Å sideways from a site of Sn, with 2 O at 2.14 and 2.16 Å and 1 Ti at 2.90 Å. From it, that site's other neighbours are 1 O at 3.33 Å. One O lies 1.33 Å along the normal and 0.75 Å sideways from a site of O, with 1 Ti at 1.80 Å and 2 Sn at 2.16 and 2.41 Å. From it, that site's other neighbours are 1 Sn at 3.89 Å. One Ti lies 0.25 Å beyond the sheet's outer plane of atoms, in a hollow, with 3 O at 1.80, 1.87 and 2.06 Å and 5 Sn at 2.90, 3.05, 3.11, 3.15 and 3.30 Å. The sheet bends by 0.6 Å across the cell.", "largest_moments_μB": ["Ti 1.12", "Sn 0.56"], "Bader_charges_e": ["O -1.38", "Sn +0.84", "O -1.26", "Ti +1.74"], "charge_correction_eV": 3.02, "nearest_atoms": ["O 1.88 -1.32 0.66", "Sn -2.19 0.87 2.23", "O 0.77 0.91 1.69", "Ti 0.13 -0.78 1.61", "Sn 0.59 1.96 -0.19", "O -0.79 -1.24 0.05", "Sn 0.86 -1.68 -1.21", "O -3.28 0.24 0.51", "O -1.49 2.24 0.71", "O 3.99 -3.34 -0.18", "Sn 3.09 0.28 1.62", "Sn 2.44 -3.66 1.16", "Sn 4.51 -1.71 -1.40", "O 4.50 -0.07 -0.04", "O 0.66 -3.57 -0.26", "O 2.86 2.04 0.41", "Sn -1.06 -3.62 1.14", "Sn -3.02 -1.41 -0.92", "O 0.74 3.89 0.62", "Sn -5.36 0.14 1.26", "Sn -3.21 2.19 -0.74"], "next_states_found": [{"higher_by_eV": {"HSE06": 0.12}, "net_spin_μB": 0, "structure": "One O lies 0.60 Å along the normal and 0.78 Å sideways from a site of O, with 1 Ti at 2.06 Å and 2 Sn at 2.16 and 2.22 Å. From it, that site's other neighbours are 2 Sn at 2.46 and 3.36 Å. One Sn lies 0.73 Å outwards and 1.20 Å sideways from a site of Sn, with 2 O at 2.14 and 2.16 Å and 1 Ti at 2.93 Å. From it, that site's other neighbours are 1 O at 3.32 Å. One O lies 1.34 Å along the normal and 0.76 Å sideways from a site of O, with 1 Ti at 1.80 Å and 2 Sn at 2.16 and 2.42 Å. From it, that site's other neighbours are 1 Sn at 3.89 Å. One Ti lies 0.26 Å beyond the sheet's outer plane of atoms, in a hollow, with 3 O at 1.80, 1.87 and 2.06 Å and 5 Sn at 2.93, 3.05, 3.11, 3.15 and 3.30 Å. The sheet bends by 0.6 Å across the cell. Its moments are opposed (a broken-symmetry state), so this isn't a true gap between multiplets."}]}, {"charge": 1, "method": "HSE06", "net_spin_μB": 1, "structure": "One O lies 0.57 Å along the normal and 0.78 Å sideways from a site of O, with 3 Sn at 2.13, 2.23 and 2.35 Å and 1 Ti at 2.21 Å. From it, that site's other neighbours are 1 Sn at 3.36 Å. One Sn lies 0.80 Å outwards and 1.32 Å sideways from a site of Sn, with 2 O at 2.25 and 2.32 Å, 1 Ti at 2.86 Å and 2 Sn at 3.26 and 3.28 Å. From it, that site's other neighbours are 1 O at 3.48 Å. One O lies 1.28 Å along the normal and 0.82 Å sideways from a site of O, with 1 Ti at 1.82 Å and 2 Sn at 2.15 and 2.30 Å. From it, that site's other neighbours are 1 Sn at 3.86 Å. One Ti lies 0.24 Å beyond the sheet's outer plane of atoms, bridging two atoms, with 3 O at 1.82, 1.87 and 2.21 Å and 5 Sn at 2.86, 3.10, 3.15, 3.19 and 3.30 Å. Of the host's atoms, these have drawn apart: O–Sn from 2.22 to 2.71 Å. The sheet bends by 0.5 Å across the cell.", "largest_moments_μB": ["Ti 0.94"], "Bader_charges_e": ["O -1.39", "Sn +0.36", "O -1.28", "Ti +1.68"], "charge_correction_eV": 0.77, "nearest_atoms": ["O 1.89 -1.39 0.60", "Sn -2.25 0.92 2.20", "O 0.87 0.91 1.53", "Ti 0.01 -0.69 1.53", "Sn 0.62 1.97 -0.32", "O -0.80 -1.32 -0.03", "Sn 0.88 -1.76 -1.24", "Sn 2.42 -3.61 1.19", "O 4.02 -3.42 -0.15", "Sn 3.07 0.24 1.56", "O -3.26 0.23 0.31", "O -1.39 2.26 0.50", "Sn 4.55 -1.81 -1.41", "O 4.55 -0.15 -0.10", "O 3.00 1.99 0.34", "O 0.68 -3.64 -0.26", "O 0.93 3.88 0.47", "Sn -1.04 -3.64 1.14", "Sn -2.97 -1.47 -1.01", "Sn -5.25 0.13 1.22", "Sn -1.53 4.07 1.61", "Sn -3.18 2.14 -0.82"], "next_states_found": [{"higher_by_eV": {"HSE06": 0.3}, "net_spin_μB": 3, "structure": "One O lies 0.51 Å along the normal and 0.85 Å sideways from a site of O, with 1 Ti at 2.07 Å and 2 Sn at 2.14 and 2.25 Å. From it, that site's other neighbours are 2 Sn at 2.47 and 3.32 Å. One Sn lies 0.74 Å outwards and 1.25 Å sideways from a site of Sn, with 2 O at 2.16 Å, 1 Ti at 2.87 Å and 1 Sn at 3.31 Å. From it, that site's other neighbours are 1 O at 3.54 Å. One O lies 1.43 Å along the normal and 0.91 Å sideways from a site of O, with 1 Ti at 1.87 Å and 2 Sn at 2.15 and 2.25 Å. From it, that site's other neighbours are 1 Sn at 4.05 Å. One Ti lies 0.09 Å beyond the sheet's outer plane of atoms, in a hollow, with 3 O at 1.87, 1.98 and 2.07 Å and 5 Sn at 2.87, 2.95, 3.07, 3.09 and 3.33 Å. The sheet bends by 0.5 Å across the cell."}]}, {"charge": 0, "method": "HSE06", "net_spin_μB": 2, "structure": "One O lies 0.56 Å along the normal and 0.84 Å sideways from a site of O, with 3 Sn at 2.13, 2.25 and 2.35 Å and 1 Ti at 2.19 Å. From it, that site's other neighbours are 1 Sn at 3.37 Å. One Sn lies 0.77 Å beyond the sheet's outer plane of atoms, bridging two atoms, with 2 O at 2.29 and 2.32 Å, 1 Ti at 2.85 Å and 2 Sn at 3.19 and 3.29 Å. One O lies 1.35 Å along the normal and 0.99 Å sideways from a site of O, with 1 Ti at 1.88 Å and 2 Sn at 2.15 and 2.20 Å. From it, that site's other neighbours are 1 Sn at 3.95 Å. One Ti lies 0.08 Å outwards and 1.35 Å sideways from a site of Sn, with 3 O at 1.88, 1.98 and 2.19 Å and 5 Sn at 2.85, 2.94, 3.08, 3.14 and 3.40 Å. From it, that site's other neighbours are 2 O at 3.31 and 3.56 Å. The sheet bends by 0.4 Å across the cell.", "largest_moments_μB": ["Ti 1.48", "Sn 0.12", "Sn 0.09"], "Bader_charges_e": ["O -1.39", "Sn +0.26", "O -1.33", "Ti +1.43"], "nearest_atoms": ["O 1.48 -1.17 0.67", "Sn -2.65 1.21 2.21", "O 0.58 1.27 1.65", "Ti -0.38 -0.34 1.47", "Sn 0.23 2.11 -0.29", "O -1.37 -1.52 0.24", "Sn 0.35 -1.55 -1.10", "O 3.69 -3.15 -0.05", "Sn 2.06 -3.36 1.26", "Sn 2.65 0.51 1.63", "O -3.65 0.42 0.31", "O -1.80 2.49 0.47", "Sn 4.14 -1.57 -1.37", "O 4.17 0.10 -0.10", "O 2.61 2.23 0.32", "O 0.39 -3.48 -0.16", "O 0.48 4.10 0.48", "Sn -5.58 0.34 1.29", "Sn -3.35 -1.41 -0.87", "Sn -1.83 4.32 1.53", "Sn -3.56 2.32 -0.83", "Sn -1.43 -3.56 1.24"], "next_states_found": [{"higher_by_eV": {"HSE06": 1.47}, "net_spin_μB": 4, "structure": "One Ti lies 1.75 Å beyond the sheet's outer plane of atoms, in line with a site of Sn on the sheet's far side along the normal, with 4 Sn at 2.84, 2.99, 3.03 and 3.18 Å. Of the host's atoms, these have drawn apart: O–Sn from 2.22 to 3.05 Å and O–Sn from 2.22 to 3.10 Å. The sheet bends by 0.2 Å across the cell."}]}, {"charge": -1, "method": "HSE06", "net_spin_μB": 3, "structure": "One Ti lies 1.85 Å beyond the sheet's outer plane of atoms, in a hollow, with 4 Sn at 2.87, 2.93, 2.98 and 3.44 Å. Of the host's atoms, these have drawn apart: O–Sn from 2.22 to 3.47 Å and O–Sn from 2.22 to 3.48 Å. The sheet bends by 0.2 Å across the cell.", "largest_moments_μB": ["Ti 2.54", "Sn 0.14", "Sn 0.13", "Sn 0.08"], "Bader_charges_e": ["Ti +0.54"], "charge_correction_eV": 0.65, "nearest_atoms": ["Ti 0.00 0.00 2.92", "Sn -1.20 1.67 0.92", "Sn -1.41 -1.74 1.03", "Sn 2.07 -1.70 1.62", "Sn 2.31 1.82 1.15"], "next_states_found": [{"higher_by_eV": {"HSE06": 0.06}, "net_spin_μB": 3, "structure": "One O lies 0.68 Å along the normal and 0.65 Å sideways from a site of O, with 3 Sn at 2.09 (×2) and 2.13 Å. From it, that site's other neighbours are 1 Sn at 3.10 Å. One Ti lies 1.90 Å beyond the sheet's outer plane of atoms, in a hollow, with 4 Sn at 2.87 (×2), 3.06 and 3.08 Å. Of the host's atoms, these have drawn together: Sn–Sn from 3.78 to 3.18 Å. Of the host's atoms, these have drawn apart: O–Sn from 2.22 to 3.23 Å, O–Sn from 2.22 to 3.27 Å, O–Sn from 2.22 to 3.33 Å and O–Sn from 2.22 to 3.34 Å."}]}, {"charge": -2, "method": "HSE06", "net_spin_μB": 4, "structure": "One Ti lies 2.01 Å beyond the sheet's outer plane of atoms, in a hollow, with 4 Sn at 2.95 (×2) and 3.02 (×2) Å. Of the host's atoms, these have drawn together: Sn–Sn from 3.78 to 3.07 Å. Of the host's atoms, these have drawn apart: O–Sn from 2.22 to 3.38 Å, O–Sn from 2.22 to 3.40 Å (×2) and O–Sn from 2.22 to 3.43 Å.", "largest_moments_μB": ["Ti 2.99", "Sn 0.23", "Sn 0.23", "Sn 0.14", "Sn 0.14"], "Bader_charges_e": ["Ti +0.24"], "charge_correction_eV": 3.16, "nearest_atoms": ["Ti 0.00 0.00 3.17", "Sn -1.19 1.69 1.08", "Sn -1.23 -1.65 1.06", "Sn 2.10 -1.55 1.65", "Sn 2.13 1.52 1.66"], "next_states_found": [{"higher_by_eV": {"HSE06": 0.19}, "net_spin_μB": 0, "structure": "One O lies 0.95 Å along the normal and 0.79 Å sideways from a site of O, with 3 Sn at 2.07 and 2.15 (×2) Å. From it, that site's other neighbours are 1 Sn at 3.11 Å. One O lies 0.94 Å along the normal and 0.52 Å sideways from a site of O, with 3 Sn at 2.08 and 2.12 (×2) Å. From it, that site's other neighbours are 1 Sn at 3.46 Å. One O lies 0.90 Å along the normal and 0.66 Å sideways from a site of O, with 3 Sn at 2.11 and 2.13 (×2) Å. From it, that site's other neighbours are 1 Sn at 3.13 Å. One Ti lies 1.58 Å beyond the sheet's outer plane of atoms, in a hollow, with 4 Sn at 2.64, 2.74 (×2) and 2.84 Å. Around a taken site of O, Sn–Sn has closed from 3.78 to 3.27 Å. Around a taken site of O, Sn–Sn has closed from 3.78 to 3.28 Å. Of the host's atoms, these have drawn together: Sn–Sn from 3.78 to 3.13 Å and Sn–Sn from 3.78 to 3.16 Å. Of the host's atoms, these have drawn apart: O–Sn from 2.22 to 3.11 Å, O–Sn from 2.22 to 3.19 Å, O–Sn from 2.22 to 3.36 Å, O–Sn from 2.22 to 3.42 Å and O–Sn from 2.22 to 3.61 Å. The sheet bends by 0.4 Å across the cell."}, {"higher_by_eV": {"HSE06": 0.29}, "net_spin_μB": 2, "structure": "One Ti lies 1.98 Å beyond the sheet's outer plane of atoms, in a hollow, with 4 Sn at 2.91 (×2) and 3.02 (×2) Å. Of the host's atoms, these have drawn together: Sn–Sn from 3.78 to 3.07 Å. Of the host's atoms, these have drawn apart: O–Sn from 2.22 to 3.37 Å, O–Sn from 2.22 to 3.39 Å, O–Sn from 2.22 to 3.41 Å and O–Sn from 2.22 to 3.42 Å."}]}], "lowest_neutral_shapes_of_the_search": [{"method": "r²SCAN+rVV10, roughly, in the small cell", "above_the_lowest_eV": 0.0, "net_spin_μB": 2, "structure": "One O lies 0.56 Å along the normal and 0.78 Å sideways from a site of O, with 3 Sn at 2.15, 2.23 and 2.33 Å and 1 Ti at 2.20 Å. From it, that site's other neighbours are 3 O at 2.68 and 3.00 (×2) Å and 1 Sn at 3.30 Å. One Sn lies 0.74 Å outwards and 1.38 Å sideways from a site of Sn, with 2 O at 2.28 and 2.30 Å, 1 Ti at 2.82 Å and 2 Sn at 3.12 and 3.31 Å. From it, that site's other neighbours are 1 O at 3.56 Å. One O lies 1.35 Å along the normal and 0.93 Å sideways from a site of O, with 1 Ti at 1.86 Å and 2 Sn at 2.17 and 2.23 Å. From it, that site's other neighbours are 3 O at 2.59, 2.88 and 3.65 Å and 1 Sn at 3.92 Å. One Ti lies 0.06 Å outwards and 1.36 Å sideways from a site of Sn, with 3 O at 1.86, 1.96 and 2.20 Å and 5 Sn at 2.82, 2.93, 3.07, 3.14 and 3.35 Å. The sheet bends by 0.3 Å across the cell."}, {"method": "r²SCAN+rVV10, roughly, in the small cell", "above_the_lowest_eV": 1.38, "net_spin_μB": 4, "structure": "One Ti lies 1.75 Å beyond the sheet's outer plane of atoms, in line with a site of Sn on the sheet's far side along the normal, with 4 Sn at 2.92 (×2) and 3.22 (×2) Å. The sheet bends by 0.2 Å across the cell."}, {"method": "r²SCAN+rVV10, roughly, in the small cell", "above_the_lowest_eV": 1.63, "net_spin_μB": 2, "structure": "One O lies 0.94 Å along the normal and 0.58 Å sideways from a site of O, with 3 Sn at 2.08, 2.10 and 2.14 Å. From it, that site's other neighbours are 3 O at 2.62, 2.86 and 3.03 Å and 1 Sn at 3.37 Å. One O lies 0.89 Å along the normal and 0.62 Å sideways from a site of O, with 3 Sn at 2.07 and 2.12 (×2) Å. From it, that site's other neighbours are 3 O at 2.61, 2.65 and 3.01 Å and 1 Sn at 3.02 Å. One Ti lies 1.08 Å beyond the sheet's outer plane of atoms, in line with a site of Sn on the sheet's far side along the normal, with 1 O at 2.43 Å and 4 Sn at 2.70, 2.73, 2.83 and 2.85 Å. Those two sites are 2.66 Å apart, in one plane of atoms. The sheet bends by 0.3 Å across the cell."}], "the_same_neutral_atoms_as_another_defect": {"lower_by_eV": {"HSE06": 2.98, "r²SCAN+rVV10": 3.04}, "method": "HSE06", "net_spin_μB": 0, "structure": "One Sn lies 0.53 Å outwards and 0.86 Å sideways from a site of Sn, with 2 O at 2.15 and 2.22 Å, 1 Sn at 3.09 Å and 1 Ti at 3.27 Å. From it, that site's other neighbours are 2 O at 3.47 and 3.51 Å. One Sn lies 1.87 Å beyond the sheet's outer plane of atoms, with 1 Ti at 2.87 Å and 2 Sn at 2.89 and 3.09 Å. One Ti lies 0.74 Å inwards and 0.19 Å sideways from a site of Sn, with 4 O at 1.88, 1.94 (×2) and 1.97 Å and 7 Sn at 2.87, 3.21, 3.27, 3.29 (×2), 3.31 and 3.53 Å. Those two sites are 3.77 Å apart, in one plane of atoms. Of the host's atoms, these have drawn apart: O–Sn from 2.22 to 3.17 Å. The sheet bends by 0.4 Å across the cell."}, "run_times": ["r²SCAN+rVV10 single point in our DFT code (64 atoms): 26 s on 4 vCPUs (AMD EPYC).", "r²SCAN+rVV10 rough relaxations of the search, up to eight in turn, in our DFT code, 23 runs (65 atoms): 119 to 8,933 s each on 4 vCPUs (AMD EPYC, Intel Xeon).", "relaxations with a learned potential, and not DFT (65 atoms): 12 s on one shared H100.", "relaxations with the learned potential PET-MAD, and not DFT (65 atoms): 107 s on 16 vCPUs (Intel Xeon).", "r²SCAN+rVV10 single point in our DFT code, 7 runs (100 to 101 atoms): 32 to 456 s each on 16 vCPUs (AMD EPYC, Intel Xeon).", "r²SCAN+rVV10 relaxation in our DFT code, 11 runs (101 atoms): 142 to 575 s each on 16 vCPUs (AMD EPYC, AMD EPYC 9755, AMD EPYC 9R45, Intel Xeon).", "HSE06 single point in our DFT code (100 atoms): 16 s on one H200.", "HSE06 relaxation in our DFT code, 22 runs (101 atoms): 16 to 49 s each on one H100.", "r²SCAN+rVV10 search for a lower electronic state in our DFT code, 7 runs (101 atoms): 228 to 1,470 s each on 16 vCPUs (AMD EPYC, Intel Xeon, Intel Xeon 6975P-C).", "HSE06 search for a lower electronic state in our DFT code, 8 runs (101 atoms): 42 to 182 s each on one H100.", "screened hybrid single point in our DFT code (100 atoms): 31 s on one H200.", "screened hybrid single point with a search for a lower electronic state in our DFT code, 5 runs (101 atoms): 123 to 227 s each on one H100.", "rev-vdW-DF2 single point in our DFT code (100 atoms): 28 s on 16 vCPUs (AMD EPYC).", "rev-vdW-DF2 relaxation with a search for a lower electronic state in our DFT code, 5 runs (101 atoms): 299 to 871 s each on 16 vCPUs (AMD EPYC, Intel Xeon).", "r²SCAN+rVV10 spin–orbit single point in our DFT code (100 atoms): 14 s on one H100.", "r²SCAN+rVV10 spin–orbit single point with a search for a lower electronic state in our DFT code, 5 runs (101 atoms): 30 to 48 s each on one H100."]}